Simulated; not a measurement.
{"formula": "Ca2NiN2", "space_group": "I4/mmm", "property": "dielectric response", "method": {"name": "r²SCAN finite displacements for the vibrations and the Born charges, by forces and Berry phases, and HSE06 perturbation theory for the electronic permittivity, at 0 K, in its magnetic order and averaged over that order's domains", "program": "dft", "known_error": "In our tests of this method on magnetic insulators in which HSE06 gave a value, most of them with a U, the electronic permittivity was typically 5% from the measured one (12 crystals, whose mean errors reached 10%), and the static one typically 7% (15, many measured at room temperature, whose mean errors reached 21%)."}, "notes": ["Perturbation theory here doesn't take r²SCAN with spin, so the electronic permittivity is HSE06's, on the same structure.", "The indices and the reflectance, at normal incidence, hold well below the gap and above the vibrations, and the polarisability is by Clausius and Mossotti's relation. A single permittivity is a mean over directions, and the single index and the reflectance follow from the mean electronic permittivity. The principal indices are listed lowest first, and the birefringence is their spread.", "Tensors have x along a and y in the plane of a and b, and a Born tensor is that of the atom at its site's listed position, with a row for each direction of the field.", "The listed frequencies are harmonic, at Γ and transverse, with each degenerate set given once. Stability away from Γ wasn't calculated.", "The remaining notes are on the crystal's structure and ground state.", "r²SCAN can choose the wrong magnetic order, or give one to a crystal that really has none."], "caution": "Some of these results are doubtful; see the notes after them.", "structure": {"cell": {"a": 3.558, "c": 12.068}, "sites": [["Ca", "4e", 0, 0, 0.3476], ["Ni", "2a", 0, 0, 0], ["N", "4e", 0, 0, 0.1444]], "relaxed_in": "r²SCAN", "starting_structure": "a measured one from the Crystallography Open Database"}, "values": {"static_permittivity": 14.6, "electronic_permittivity": 5.86, "ionic_permittivity": 8.69, "refractive_index": 2.42, "principal_refractive_indices": [2.253, 2.253, 2.725], "birefringence": 0.472, "reflectance_below_the_gap": 0.172, "electronic_polarisability_Å3_per_formula_unit": 11.3, "static_permittivity_tensor": [[13.0, 0, 0], [0, 13.0, 0], [0, 0, 17.6]], "electronic_permittivity_tensor": [[5.08, 0, 0], [0, 5.08, 0], [0, 0, 7.42]], "born_charges_e": [{"site": "Ca", "mean": 2.57, "tensor": [[2.52, 0, 0], [0, 2.52, 0], [0, 0, 2.68]]}, {"site": "Ni", "mean": 0.05, "tensor": [[-1.18, 0, 0], [0, -1.18, 0], [0, 0, 2.52]]}, {"site": "N", "mean": -2.6, "tensor": [[-1.93, 0, 0], [0, -1.93, 0], [0, 0, -3.93]]}], "infrared_active_frequencies_cm-1": [193, 230, 327, 739], "permittivity_that_each_adds": [2.75, 2.58, 2.56, 0.8], "other_optical_frequencies_cm-1": [172, 262, 291, 761], "highest_polar_longitudinal_frequency_cm-1": 859}, "ground_state": {"method": "r²SCAN", "program": "dft", "energy_above_hull_meV_per_atom": 0, "magnetic_order": "antiferromagnetic"}, "notes_on_the_results": {"notes": ["Of the 8.69 that the ions add to the mean permittivity, 2.75 comes from the vibration at 193 cm⁻¹ (kinetic energy 58% Ni and 42% Ca), 2.58 from that at 230 cm⁻¹ (52% Ca, 34% Ni and 14% N) and 2.56 from that at 327 cm⁻¹ (83% N). The polar vibrations' mean frequency, weighted by what each adds and taken over inverse squares, is 242 cm⁻¹.", "The lowest optical vibration's kinetic energy is 86% Ca and 14% N, and the highest one's 100% N.", "Where the gap without exact exchange is narrow or closed, as it is here, HSE06's electronic permittivity can be far off.", "The structure's symmetry forbids piezoelectricity.", "For comparison, the crystal was relaxed again and calculated wholly in PBEsol, with a U of 6.2 eV on Ni. Its volume there is 1.5% smaller. That gives a mean electronic permittivity of 7.28 and a static one of 16.2, with the lowest vibration at 169 cm⁻¹. That relaxation, and any run in PBEsol with phonons or Berry phases, count in this record's times, but not in its values.", "The remaining notes are on the crystal's structure and ground state.", "Without a U, the gap in r²SCAN of a compound with moments on an open d shell can be several times too narrow."]}, "run_times": {"this_property": ["r²SCAN finite-difference Γ-point phonons with their ground state (10 atoms, 144 k-points, spin-polarised): 3.6 min on 16 vCPUs (AMD EPYC).", "r²SCAN single point with Berry-phase polarisation, 9 runs (10 atoms, 8×8×8 k-mesh, spin-polarised): 26 to 89 s each on 16 vCPUs (AMD EPYC), summing to 7.9 min.", "HSE06 single point (10 atoms, 75 k-points, spin-polarised): 85 s on 16 vCPUs (AMD EPYC).", "HSE06 DFPT permittivity and Born charges with their ground state (10 atoms, 75 k-points, 144-point k-mesh for the field's response in a reduced basis, 3×3×3 k-mesh for the exact exchange in that response, spin-polarised): 32 min on 32 vCPUs (AMD EPYC).", "PBEsol+U single point, 2 runs (10 atoms, spin-polarised): 6 s (75 k-points) and 14 s (256 k-points) on 4 vCPUs (AMD EPYC).", "PBEsol+U relaxation (10 atoms, 75 k-points, spin-polarised, 7 steps): 27 s on 4 vCPUs (AMD EPYC).", "PBEsol+U single point with band energies (10 atoms, 256 k-points, bands at 166 k-points, spin-polarised): 11 s on 16 vCPUs (AMD EPYC).", "PBEsol+U single point with band energies, 2 runs (10 atoms, 256 k-points, spin-polarised): 14 s (bands at 8 k-points) and 16 s (bands at 29 k-points) on 4 vCPUs (AMD EPYC).", "PBEsol+U DFPT Γ-point phonons, permittivity and Born charges with their ground state (10 atoms, 160 k-points, 320-point k-mesh for the field's response in a reduced basis, spin-polarised): 3.5 min on 16 vCPUs (AMD EPYC).", "Together these used 21 vCPU-hours."]}}